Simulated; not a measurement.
{"formula": "Ca2Pt4Ge3Sb", "space_group": "P-4m2", "property": "plasma frequency and Fermi velocity", "method": {"name": "r²SCAN", "program": "The DFT code and BoltzTraP2 26.3.1", "known_error": "In our tests on 28 metals, its plasma frequencies missed the measured ones by 13% in the median and were mostly too high, most of all in the magnets Fe and FeSn, at 1.7 and 2.6 times the measured."}, "notes": ["BoltzTraP2 interpolated the bands from 1672 irreducible k-points. The sums over the Fermi surface are at 300 K, without spin–orbit coupling. The plasma frequency is Drude's, unscreened. All electrons are taken to have one mean free path λ, which isn't calculated. Correlations that make electrons heavier are left out."], "structure": {"cell": {"a": 4.388, "c": 10.268}, "sites": [["Ca", "2g", 0, 0.5, 0.2405], ["Pt", "1a", 0, 0, 0], ["Pt", "1b", 0.5, 0.5, 0], ["Pt", "2g", 0, 0.5, 0.6404], ["Ge", "1c", 0.5, 0.5, 0.5], ["Ge", "2g", 0, 0.5, 0.8778], ["Sb", "1d", 0, 0, 0.5]], "relaxed_in": "r²SCAN", "starting_structure": "a calculated one from the Alexandria database"}, "values": {"plasma_frequency_eV": 4.58, "rms_fermi_velocity_1e5_m_per_s": 6.39, "resistivity_times_mean_free_path_1e-16_ohm_m2": 15.4, "lowest_plasma_frequency_eV": 2.0, "highest_plasma_frequency_eV": 5.42, "resistivity_times_mean_free_path_along_best_axis_1e-16_ohm_m2": 11.0, "resistivity_times_mean_free_path_along_worst_axis_1e-16_ohm_m2": 79.4}, "ground_state": {"method": "r²SCAN", "program": "dft", "energy_above_hull_meV_per_atom": 60, "magnetic_order": "none"}, "notes_on_the_results": {"notes": ["The plasma frequency is 5.42 eV in the ab plane and 2.00 along c, with a root mean square of 4.58. On their own k-mesh, these sums have 0.39 states per eV and atom at the Fermi level.", "The resistivity times λ is 11.0 × 10⁻¹⁶ Ω m² in the ab plane and 79.4 along c, with a harmonic mean of 15.4."]}, "run_times": {"this_property": ["r²SCAN single point with band energies (10 atoms, 256 k-points, bands at 50 k-points): 55 s on 4 vCPUs (Intel Xeon).", "r²SCAN single point with band energies, 9 runs (10 atoms, 256 k-points): from 15 s (bands at 115 k-points) to 73 s (bands at 836 k-points) on 16 vCPUs (Intel Xeon), summing to 6.9 min.", "BoltzTraP2, band interpolation and Boltzmann transport, 5 runs (10 atoms, 7 bands): from 5 s (50 irreducible k-points) to 22 s (1,672 irreducible k-points) on 4 vCPUs (AMD EPYC), summing to 47 s.", "Together these used 2.0 vCPU-hours."]}}